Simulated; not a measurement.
{"formula": "SrMg6In6", "space_group": "Immm", "property": "Bader charges", "method": {"name": "r²SCAN, with Bader's analysis of the density", "program": "our DFT code", "known_error": "In our tests on over 100 crystals, our DFT code's and VASP's mean charges of an element differed by 0.01 e in the median, and by about 0.3 e at most, in perchlorates, where our DFT code's match a calculation with all the electrons."}, "notes": ["Sites are numbered by element in the order of the structure's list, and are given only where an element's atoms differ by 0.05 e or more.", "A Bader charge is not an oxidation state: in a salt it's usually smaller, and in an alloy it also counts how the atoms share the space.", "Our own script averages the atoms' charges, and gives any maximum of the density on a bond between two like atoms of a non-metal or metalloid to those atoms.", "Electrons between the atoms, as in an electride, count as an atom's unless the density has a maximum there."], "values": {"mean_charges_e": {"Sr": 1.33, "Mg": 1.38, "In": -1.6}, "charges_of_unlike_sites_e": {"In1": -1.23, "In2": -1.52, "In3": -2.05}, "mean_basin_volumes_Å3": {"Sr": 21.5, "Mg": 8.5, "In": 41.2}}, "structure": {"cell": {"a": 6.189, "b": 9.846, "c": 10.478}, "sites": [["Sr", "2a", 0, 0, 0], ["Mg", "4h", 0, 0.2609, 0.5], ["Mg", "8k", 0.25, 0.25, 0.25], ["In", "4g", 0, 0.3508, 0], ["In", "4i", 0, 0, 0.3462], ["In", "4j", 0.5, 0, 0.1827]], "relaxed_in": "r²SCAN", "starting_structure": "a calculated one from the Alexandria database"}, "ground_state": {"method": "r²SCAN", "program": "our DFT code", "energy_above_hull_meV_per_atom": 23, "magnetic_order": "none"}, "run_times": {"this_property": ["Our DFT code, r²SCAN single point with Bader charges (13 atoms, 288 k-points): 15 s on 16 vCPUs (AMD EPYC)."]}}